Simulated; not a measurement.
{"formula": "Rb2MnCl2F2", "space_group": "I4/mmm", "property": "effective masses", "method": {"name": "r²SCAN+U without spin–orbit coupling or phonons, as the bare bands' conductivity masses, averaged over each edge's carriers at 300 K", "program": "The DFT code and BoltzTraP2 26.3.1"}, "notes": ["A carrier's mass is the harmonic mean over directions.", "The distance to the next band is the least at one k-point, among the states within 0.1 eV of the edge.", "The masses are averaged over magnetic domains.", "The moments are held in their order, which a real crystal may have lost at 300 K. Another order, even of nearly the same energy, can halve or double a heavy mass.", "These masses can depend strongly on the U, and with the same U two codes differed by a quarter in one of our tests. Real carriers in such a crystal may hop as small polarons, which are left out.", "The remaining notes are on the crystal's structure and ground state.", "In our tests on five chlorides and bromides, the gap in r²SCAN with a U was up to 1.5 eV too narrow. We have tested no fluoride, whose gap may be several eV too narrow.", "r²SCAN+U can choose the wrong magnetic order, or give one to a crystal that really has none."], "caution": "Some of these results are doubtful; see the notes after them.", "structure": {"cell": {"a": 4.462, "c": 15.764}, "sites": [["Rb", "4e", 0, 0, 0.3728], ["Mn", "2a", 0, 0, 0], ["Cl", "4e", 0, 0, 0.1588], ["F", "4c", 0, 0.5, 0]], "relaxed_in": "r²SCAN+U (U = 1.7 eV on Mn)", "starting_structure": "a calculated one from the Alexandria database"}, "values": {"electron_mass_mₑ": 0.48, "electron_masses_by_direction_mₑ": {"in the ab plane": 0.51, "along c": 0.42}, "electron_density_of_states_mass_mₑ": 0.47, "effective_density_of_conduction_states_at_300_K_per_cm3": 8.2e+18, "distance_to_the_next_conduction_band_of_its_spin_eV": 0.35, "hole_mass_mₑ": 9.5, "hole_masses_by_direction_mₑ": {"in the ab plane": 15, "along c": 5.5}, "hole_density_of_states_mass_mₑ": 7.3, "effective_density_of_valence_states_at_300_K_per_cm3": 4.9e+20, "distance_to_the_next_valence_band_of_its_spin_eV": 0.46}, "ground_state": {"method": "r²SCAN+U", "program": "dft", "energy_above_hull_meV_per_atom": 17, "magnetic_order": "antiferromagnetic"}, "notes_on_the_results": {"notes": ["The magnetic cell is twice as large as the crystal's primitive cell. That folds the bands, so the next band can be the same one, brought from another wavevector."], "on_the_method": {"known_error": "We have no test on magnets or on bands as narrow as its holes', whose masses depend strongly on the functional and the U, and whose real carriers often hop as small polarons."}}, "run_times": {"this_property": ["r²SCAN+U single point with band energies, 6 runs (14 atoms, 144 k-points, spin-polarised): from 19 s (bands at 36 k-points) to 77 s (bands at 320 k-points) on 16 vCPUs (Intel Xeon), summing to 3.7 min.", "BoltzTraP2, band interpolation and Boltzmann transport (14 atoms, 6 bands, 285 irreducible k-points): 10 s on 4 vCPUs (AMD EPYC).", "Together these used 60 vCPU-minutes."]}}